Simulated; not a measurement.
{"formula": "Tl2CeF6", "space_group": "Immm", "property": "band gap", "method": {"name": "HSE06, without phonons or spin–orbit coupling, but for the values that name the coupling", "program": "dft", "known_error": "In our three tests on gaps that end in an empty f level, HSE06 without spin–orbit coupling lay 0 to 1.1 eV above the measured optical gap."}, "notes": ["The change that spin–orbit coupling makes to the gap is from HSE06 made self-consistent with it.", "In our tests on five halides of Tl or Pb, HSE06's gap with the coupling was 0.4 to 1.0 eV narrower than the measured one.", "Coordinates of k are in the reciprocal axes of the conventional cell."], "structure": {"cell": {"a": 4.076, "b": 6.4, "c": 12.815}, "sites": [["Tl", "4i", 0, 0, 0.3324], ["Ce", "2a", 0, 0, 0], ["F", "4h", 0, 0.307, 0.5], ["F", "8l", 0, 0.2113, 0.1359]], "relaxed_in": "r²SCAN", "starting_structure": "a calculated one, made by putting other elements into a structure from the Materials Project or the Crystallography Open Database and relaxing it with the learned potential PET-OMat"}, "values": {"band_gap_eV": 2.65, "gap_type": "direct", "valence_top_at": "zone-boundary point k = (0.5, 0.5, 0.5)", "conduction_bottom_at": "zone-boundary point k = (0.5, 0.5, 0.5)", "least_direct_gap_eV": 2.65, "band_gap_with_spin_orbit_eV": 2.55, "least_direct_gap_with_spin_orbit_eV": 2.55}, "ground_state": {"method": "r²SCAN", "program": "dft", "energy_above_hull_meV_per_atom": 0, "band_gap_eV": 1.53, "band_gap_with_spin_orbit_eV": 1.45, "magnetic_order": "none"}, "notes_on_the_results": {"notes": ["The conduction bands are as low at the zone-boundary point k = (0.5, 0.5, 0), to within 0.01 eV."]}, "run_times": {"this_property": ["HSE06 single point with band energies, 2 runs (9 atoms): 23 s (32 k-points, bands at 2 k-points) and 54 s (72 k-points, bands at 1 k-point) on 16 vCPUs (Intel Xeon).", "HSE06+SOC single point with band energies (9 atoms, 32 k-points, bands at 2 k-points): 2.1 min on 16 vCPUs (Intel Xeon).", "Together these used 54 vCPU-minutes."]}}